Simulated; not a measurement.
{"formula": "Al2O3", "space_group": "Pbcn", "property": "point defect", "of": {"defect": "O vacancy", "site": ["O", "4c", 0, 0.9501, 0.25]}, "method": {"name": "HSE06 supercell at one k-point, with the atoms held where r²SCAN left them after a search in PBEsol, and corrected for its size", "program": "VASP 6.6.1, with our DFT code for the band gap and the permittivities, and pydefect 0.10.1 for the correction", "known_error": "Seven anion vacancies' levels were 0.5 eV from measured ones on average."}, "notes": ["The remaining notes are on the crystal's structure and ground state.", "The gap in r²SCAN is typically 20 to 30% too narrow, by our tests."], "caution": "Some of these results are doubtful; see the notes after them.", "values": {"host_band_gap_eV": 7.49, "stable_charges": [2, 1, 0], "further_charges_may_be_stable": true, "transition_levels": [{"charges": "+2/+1", "above_valence_band_eV": 4.12, "below_conduction_band_eV": 3.37}, {"charges": "+1/0", "above_valence_band_eV": 4.26, "below_conduction_band_eV": 3.23}]}, "structure": {"cell": {"a": 7.018, "b": 4.798, "c": 4.939}, "sites": [["Al", "8d", 0.1093, 0.2479, 0.031], ["O", "4c", 0, 0.9501, 0.25], ["O", "8d", 0.1541, 0.393, 0.3981]], "relaxed_in": "r²SCAN", "starting_structure": "a calculated one from the Materials Project"}, "ground_state": {"method": "r²SCAN", "program": "our DFT code", "energy_above_hull_meV_per_atom": 101, "magnetic_order": "none"}, "notes_on_the_results": {"notes": ["Charges from +2 to 0 were calculated, in a supercell of 80 atoms whose images lie 9.6 Å apart. There, at one mean-value k-point, away from Γ, VASP relaxed seven defect structures with PBEsol, and then, with r²SCAN, the best at each charge that the defect held. A relaxation stops, often at its first step in the second functional, once it is predicted to gain under 4 meV more in the first or 8 meV in the second, and that gain is counted. One that runs out of steps may have up to 50 meV left. The size correction (after Kumagai and Oba) uses a static permittivity of 9.9 to 13.8 by axis. Of two sites it is on the one that is lowest at a charge of +2, by 0.59 eV in PBEsol. Its other charges were started only there, and on another site its levels may differ.", "VASP then ran HSE06 on three of the defect's structures and on the perfect cell, with the atoms held. Those are the states that were stable in r²SCAN or might become so, and the hybrid hasn't tested any other charge. The valence-band top is the perfect cell's highest level, moved by r²SCAN's step from its k-point to the true top, and the gap of 7.5 eV is HSE06's by our DFT code.", "As the Fermi level rises through the gap, the defect's charge goes from +2 to +1, then 0. (+2/+1) lies 4.12 eV above the valence-band top and 3.37 eV below the conduction-band bottom. (+1/0) lies 4.26 eV above the valence-band top and 3.23 eV below the conduction-band bottom. No negative state was found to be stable in the gap.", "Counting from the valence-band top, the study from r²SCAN's energies, in the same gap, has (+2/+1) at 4.13 eV; (+1/0) at 4.41 eV.", "At a charge of +2, its 4 nearest Al (at first 1.85 to 1.95 Å away) move about 0.2 Å outwards. At a charge of +1, with one unpaired electron, its 4 nearest Al (at first 1.85 to 1.95 Å away) move about 0.1 Å outwards. At a charge of 0, its 4 nearest Al (at first 1.85 to 1.95 Å away) move about 0.05 Å inwards.", "No run was made at a negative charge, since the search stops where PBEsol shows no level of the defect's own for more electrons, so such a state isn't ruled out.", "The charge +1 is stable by only 0.07 eV, which is within this method's error, so it may not be stable at all. HSE06 often makes so wide a gap too narrow, by a few tenths of an eV or, in the widest, by over 2 eV, so levels may lie further from one edge or both than is given, and one just inside the true gap may be missed.", "The remaining notes are on the crystal's structure and ground state.", "The crystal lies 101 meV per atom above another structure of this formula, a measured one (COD 2300448) in space group R-3c."]}, "run_times": {"this_property": ["Our DFT code, r²SCAN single point (20 atoms, 72 k-points): 9 s on 4 vCPUs (Intel Xeon Platinum 8375C).", "Our DFT code, HSE06 single point (20 atoms, 32 k-points): 9 s on 16 vCPUs (AMD EPYC).", "Our DFT code, r²SCAN single point with band energies (20 atoms, 96 k-points, bands at 4 k-points): 6 s on 16 vCPUs (AMD EPYC).", "Our DFT code, r²SCAN DFPT Γ-point phonons, permittivity and Born charges with their ground state (20 atoms, 72 k-points, further k-points of its own for the field's response): 20 s on 16 vCPUs (AMD EPYC).", "pydefect, finite-size charge corrections, 9 runs: 2 to 4 s each on 4 vCPUs (AMD EPYC), summing to 27 s.", "Its runs, timed or not, include those on the perfect crystal, and the semilocal search for the defect's structures."]}}